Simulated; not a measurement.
{"formula": "CuSO4·5H2O", "space_group": "P-1", "property": "relaxed structure and ground state", "method": {"name": "r²SCAN+rVV10", "program": "dft", "in_general": "The crystal is relaxed with density functional theory in a plane-wave PAW code, using r²SCAN+rVV10, with spin. That is r²SCAN, a meta-GGA functional, with the nonlocal rVV10 term for dispersion forces. DFT starts from a learned potential's guess (PET-MAD or PET-OMat) where that lies near the starting structure, and from the starting structure too where the guess goes far. A few collinear magnetic orders are tried wherever a moment survives, and the relaxation keeps the starting symmetry unless such an order lowers it. All this is at 0 K, for perfectly ordered crystals, without zero-point energy, spin–orbit coupling or a Hubbard U."}, "values": {"volume_Å3_per_atom": 8.26, "density_g_per_cm3": 2.39, "formation_energy_eV_per_atom": -1.142, "cohesive_energy_eV_per_atom": 3.82, "band_gap_eV": 1.59, "least_direct_gap_eV": 1.61, "magnetic_order": "ferromagnetic", "net_spin_moment_μB_per_formula_unit": 1.0, "largest_atomic_spin_moment_μB": 0.77}, "structure": {"cell": {"a": 5.948, "b": 6.005, "c": 10.464, "alpha": 77.26, "beta": 82.44, "gamma": 72.66}, "sites": [["Cu", "1a", 0, 0, 0], ["Cu", "1g", 0, 0.5, 0.5], ["H", "2i", 0.0792, 0.1904, 0.7054], ["H", "2i", 0.1222, 0.3093, 0.0946], ["H", "2i", 0.16, 0.6358, 0.8835], ["H", "2i", 0.2237, 0.788, 0.5136], ["H", "2i", 0.24, 0.6039, 0.6489], ["H", "2i", 0.2988, 0.9026, 0.3063], ["H", "2i", 0.3293, 0.1703, 0.6247], ["H", "2i", 0.333, 0.0974, 0.3737], ["H", "2i", 0.3391, 0.1824, 0.8735], ["H", "2i", 0.4267, 0.8942, 0.8896], ["S", "2i", 0.3813, 0.5109, 0.216], ["O", "2i", 0.0165, 0.7329, 0.9242], ["O", "2i", 0.1356, 0.6929, 0.5789], ["O", "2i", 0.1572, 0.2052, 0.6173], ["O", "2i", 0.2106, 0.7491, 0.1874], ["O", "2i", 0.2909, 0.0345, 0.8967], ["O", "2i", 0.3388, 0.3949, 0.3531], ["O", "2i", 0.3662, 0.3617, 0.1237], ["O", "2i", 0.3699, 0.9248, 0.3797], ["O", "2i", 0.3747, 0.4585, 0.8008]], "relaxed_in": "r²SCAN+rVV10", "starting_structure": "a calculated one from the Materials Project", "before_relaxation": {"space_group": "P-1", "cell": {"a": 5.971, "b": 6.057, "c": 10.837, "alpha": 77.61, "beta": 82.36, "gamma": 72.98}, "sites": [["Cu", "1a", 0, 0, 0], ["Cu", "1g", 0, 0.5, 0.5], ["H", "2i", 0.0646, 0.2029, 0.7028], ["H", "2i", 0.1204, 0.3038, 0.0991], ["H", "2i", 0.1644, 0.6391, 0.8808], ["H", "2i", 0.2358, 0.7827, 0.5094], ["H", "2i", 0.2543, 0.6005, 0.6419], ["H", "2i", 0.3062, 0.9056, 0.3048], ["H", "2i", 0.3226, 0.1673, 0.6273], ["H", "2i", 0.3368, 0.1042, 0.3695], ["H", "2i", 0.3431, 0.1832, 0.8766], ["H", "2i", 0.4307, 0.8949, 0.8927], ["S", "2i", 0.3771, 0.5081, 0.215], ["O", "2i", 0.0192, 0.7419, 0.9169], ["O", "2i", 0.1484, 0.6884, 0.5745], ["O", "2i", 0.1497, 0.2063, 0.6179], ["O", "2i", 0.2046, 0.7436, 0.1898], ["O", "2i", 0.2965, 0.0344, 0.9039], ["O", "2i", 0.3361, 0.3913, 0.3482], ["O", "2i", 0.3619, 0.3593, 0.1246], ["O", "2i", 0.3739, 0.93, 0.3772], ["O", "2i", 0.3785, 0.4588, 0.8023]]}}, "measured": ["Measured at an unlisted temperature: a = 5.986 Å, b = 6.141 Å, c = 10.736 Å, α = 77.33°, β = 82.27° and γ = 72.57° (Bacon and Titterton, Zeitschrift für Kristallographie, 1975; COD 9008253). The relaxed volume is 5.2% smaller. In the measured cell, the relaxed fractional coordinates put every atom within 0.12 Å of its measured place."], "notes_on_the_results": {"notes": ["Relaxed CuSO₄·5H₂O: space group P-1, 42 atoms in the primitive cell, 8.26 Å³ per atom, 2.39 g/cm³", "Neighbours: Cu1 and Cu2 have 6 O (4 at 1.91 to 1.97 and 2 at 2.38 to 2.43 Å) [CuO₆ octahedron, uneven bonds, angles 85 to 95°]. H1, H5, H6 and H8 have 1 O at 0.97 to 0.98 Å, and face 1 O at 1.76 to 1.91 Å (O–H···O 148 to 167°). H2, H3, H4, H7, H9 and H10 have 1 O at 0.98 to 0.99 Å, and face 1 O at 1.65 to 1.73 Å (O–H···O 165 to 176°). S has 4 O (3 at 1.48 and 1 at 1.50 Å). O1, O2, O3 and O5 have 2 H at 0.97 to 0.99 Å (107 to 111° apart) and 1 Cu at 1.91 to 1.97 Å. O4 and O6 have 1 S at 1.48 Å and 1 Cu at 2.38 to 2.43 Å (S–O–Cu 128 to 137°). O7 and O9 have 1 S at 1.48 to 1.50 Å. O8 has 2 H at 0.98 Å (106° apart).", "The strongest bonds, judged by their lengths, form chains and separate H₂O groups, and the shortest contact between those is H–O at 1.65 Å. That joins two of one kind of part, and not parts of different kinds. Between atoms other than H it is O–O at 2.64 Å.", "DFT ends in this structure both from the starting structure and from a learned potential's guess.", "Formation energy: −1.142 eV per atom, from fcc Cu (space group Fm-3m), H₂ molecules, orthorhombic S₈ (space group Fddd) and O₂ molecules.", "Magnetism: undecided, since the lowest states are too close to rank with confidence. One has opposed spins and no net moment, and the results here are for another, which is ferromagnetic, with a net moment of 1.00 μB per formula unit (μ₀M = 0.067 T). The moments within atomic spheres, whose radii are about 0.4 of each atom's shortest bond and so grow with it, are Cu1 0.77, Cu2 0.74 μB.", "No state is clearly lower than this one, of those found from 13 collinear starts. On the structure relaxed from parallel spins, rougher runs with fewer k-points give the states these energies in meV per Cu, by the share of pairs that are opposed: none of Cu1–Cu2 at 5.43 Å, all of Cu1–Cu1 at 5.95 Å and all at 6.00 Å, −0.3; half of Cu1–Cu2 at 5.43 Å, all of Cu1–Cu1 at 5.95 Å and all at 6.00 Å, −0.3; none of Cu1–Cu2 at 5.43 Å, none of Cu1–Cu1 at 5.95 Å and all at 6.00 Å, −0.3; all of Cu1–Cu2 at 5.43 Å, all of Cu1–Cu1 at 5.95 Å and all at 6.00 Å, −0.3; parallel, 0. With the full k-points, and relaxed only where that promised a gain, the best other state lies 0.3 meV per Cu lower. That is within these runs' error, and here parallel spins are shown. In the rougher runs, an opposed order at +0.1 meV per Cu has a gap in r²SCAN+rVV10 that is 0.06 eV wider than parallel spins'. The list leaves out further states, from −0.3 up.", "Band gap (r²SCAN+rVV10): 1.59 eV, indirect, from the zone-boundary point k = (0, 0.5, 0.5) to the zone-boundary point k = (0.5, 0, 0). Both edges belong to the minority spin. The least direct gap within one spin is 1.61 eV, at the zone-boundary point k = (0, 0.5, 0.5). Here k is in the reciprocal axes of the conventional cell."]}, "run_times": {"this_calculation": ["The learned potential PET-MAD, first guess at the structure, which DFT may not use (42 atoms): 33 s on 4 vCPUs (AMD EPYC).", "r²SCAN+rVV10 single point, 21 runs: from 6 s (42 atoms, 24 k-points, light settings) to 30 s (84 atoms, 12 k-points, spin-polarised, light settings) on 16 vCPUs, summing to 4.2 min.", "r²SCAN+rVV10 relaxation, 5 runs (spin-polarised): from 16 s (42 atoms, 18 k-points, 7 steps) to 51 s (84 atoms, 60 k-points, 2 steps) on 16 vCPUs, summing to 2.8 min.", "r²SCAN+rVV10 single point with band energies, 3 runs (42 atoms, 120 k-points, spin-polarised): from 25 s (bands at 15 k-points) to 44 s (bands at 74 k-points) on 16 vCPUs, summing to 1.8 min.", "Together these used 2.4 vCPU-hours."]}}